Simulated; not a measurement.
{"material": "amorphous SiO₂/largely crystalline HfO₂ with an oxide layer of 50% Ca and 50% V", "family": "dipole layers between amorphous silica and largely crystalline hafnia", "design": {"dopant": "V", "codopant": "Ca", "share": 50}, "added_cations_1e14_per_cm2": {"Ca": 3.63, "V": 3.63}, "method": "Learned potentials made this structure. NEP89 quenched the two films, and PET-MAD relaxed them, and then, with every mass set to 25 u, melted the middle of the stack at 5000 K, held it at 3200 K for 4.5 ps, cooled it to 1400 K in 9 ps and then to 100 K, and relaxed it. r²SCAN at 500 eV (PAW, Γ point, dipole correction) then relaxed it for up to 12 steps, towards 0.12 eV/Å. Atoms tagged 0 stayed where the potentials put them, and those tagged 2 moved as one body. The undoped stacks' and crystalline oxides' values were calculated beforehand in the DFT code, with the same PAW files. A threshold shift is the vacuum step of a blank, which is the same stack with a layer of HfO₂, less this stack's.", "check_against_measurements": "This method missed its check: for six elements, differences between mean shifts were 0.32 V off, where 0.25 was allowed and predicting no change gives 0.44. That supports a large change's direction, and not its size. The other quantities are unchecked. No measured shift was compared for Ca. No measured shift was compared for V.", "limits": "There is no silicon channel, gate metal or fixed charge, and the layer was put at the interface by hand. The potentials have no explicit long-range electrostatics. PET-MAD's energies favour large dipoles more than r²SCAN's do, so it probably exaggerates differences between layers. The slab's free faces can set its gap. The melt's height is fixed by an assumed volume for each oxide, which the added thickness mostly repeats.", "note": "This is one small glass. Its step scatters from glass to glass by 0.6 to 1.2 V, depending on the layer, so only the mean of many is a prediction. A state's shares are as the DFT code divides it among the atoms, and another division would give other shares.", "zero_of_the_shifts": "The blank only adds HfO₂ to HfO₂, which should shift nothing, yet its vacuum step lies 0.26 ± 0.05 V from that of the stack with no layer, for an unknown cause. So the zero of these shifts is unsure by about that much, and those from the blank were mostly more negative than the measured ones.", "threshold_shift_of_all_cells_V": {"mean": -0.454, "standard_error": 0.074, "cells": 126, "mean_from_the_stack_with_no_layer": -0.197}, "r2SCAN": {"vacuum_step_hafnia_less_silica_eV": -1.139, "slab_gap_eV": 2.086, "highest_filled_state_shares": {"O": 0.95, "Si": 0.0, "Hf": 0.05, "Ca": 0.0, "V": 0.0}, "lowest_empty_state_shares": {"O": 0.27, "Si": 0.0, "Hf": 0.03, "Ca": 0.01, "V": 0.7}, "threshold_shift_V": -0.006, "largest_force_left_eV_per_angstrom": 0.097, "dopants": {"Ca": {"effective_coordination_number": 4.77, "oxygen_bond_angstrom": 2.38, "share_of_its_oxygens_on_Si": 0.32, "share_of_its_oxygens_on_Hf": 0.53}, "V": {"effective_coordination_number": 3.82, "oxygen_bond_angstrom": 1.722, "share_of_its_oxygens_on_Si": 0.19, "share_of_its_oxygens_on_Hf": 0.44}}, "Si_O_Si_bridges": 44, "oxygens_on_one_Si": 9, "O_O_bonds": 0}, "structure_from_the_learned_potentials": {"cell_angstrom": [10.5, 10.5, 29.0], "elements": "O O O O O O O O O Si O O Si Si O Si Si Si O O O O O O O Si O O O O O Si O O O O O O O O O O Si Si Si O Si O O O Si O O O Si Si O O Si Si Si O Si O Si Si O O Si O Si Si O Hf O O Hf Hf Hf O O Hf Hf O O O O Hf O O O O Hf Hf Hf Hf Hf O O O O Hf Hf O O O Hf O Hf O O O Hf Hf O O Hf O O Hf O Hf O O O Hf Hf O O O O O O Hf O O O O O O O O O O Ca Ca O V O Ca V O O O O O O O V O V O O Ca O O", "tags": "0110111011010100010100100010011100100001110011011111110100010000010011112111221212211112112211111122211222221222112122222212122111112212221211111111111111111111111111", "positions_angstrom": [[2.528, 2.356, 7.706], [2.769, 7.947, 10.863], [9.454, 0.172, 10.714], [9.384, 2.866, 5.433], [2.768, 2.503, 12.136], [0.883, 4.236, 11.788], [8.038, 8.22, 13.181], [5.701, 1.542, 8.091], [4.838, 1.806, 10.58], [1.544, 7.476, 9.878], [9.777, 0.232, 5.703], [0.948, 6.094, 10.326], [1.121, 2.605, 8.48], [9.555, 0.723, 12.254], [4.651, 5.591, 5.163], [5.046, 5.304, 8.318], [5.757, 1.38, 6.478], [9.561, 9.35, 9.771], [10.267, 6.33, 7.519], [8.997, 3.965, 11.744], [6.161, 8.542, 7.821], [0.676, 4.146, 8.323], [4.104, 3.713, 16.747], [8.3, 8.687, 6.151], [2.06, 7.514, 8.304], [2.782, 2.344, 6.087], [3.162, 0.012, 11.307], [6.246, 7.569, 5.378], [6.214, 5.723, 7.286], [8.43, 8.332, 10.473], [0.494, 8.704, 10.018], [10.179, 5.204, 11.134], [2.756, 3.814, 5.4], [6.211, 10.37, 6.004], [7.267, 2.51, 10.151], [10.495, 1.789, 7.639], [9.468, 9.701, 8.157], [2.093, 6.323, 5.994], [4.251, 1.66, 5.865], [3.89, 9.25, 8.898], [1.225, 2.197, 10.022], [5.342, 8.838, 10.686], [6.706, 8.83, 6.324], [8.045, 3.649, 6.02], [3.678, 9.229, 10.528], [4.718, 0.986, 13.136], [3.29, 5.213, 5.982], [6.932, 4.264, 16.408], [0.298, 1.728, 12.42], [4.891, 6.668, 9.206], [3.887, 1.394, 11.824], [5.403, 4.014, 9.203], [8.099, 1.533, 12.423], [7.04, 6.381, 11.718], [1.117, 7.121, 7.033], [7.766, 2.98, 11.641], [1.428, 1.684, 5.439], [7.371, 4.934, 5.191], [9.78, 4.975, 8.285], [1.261, 2.705, 11.564], [6.162, 5.963, 5.68], [6.855, 2.518, 6.043], [9.676, 9.382, 6.587], [8.59, 4.231, 7.46], [10.389, 1.69, 6.007], [5.198, 8.255, 9.055], [3.717, 4.89, 7.512], [0.492, 8.458, 6.341], [5.656, 3.922, 17.319], [9.232, 5.225, 9.751], [5.798, 2.463, 9.45], [8.353, 7.366, 11.82], [3.522, 9.101, 23.837], [9.111, 8.805, 14.877], [5.179, 5.209, 18.278], [6.501, 3.665, 12.466], [1.773, 2.701, 23.406], [1.774, 7.95, 23.404], [8.547, 5.588, 16.166], [7.025, 6.66, 23.773], [5.458, 0.979, 15.72], [3.522, 5.286, 22.306], [5.273, 7.949, 23.405], [0.091, 2.669, 19.999], [7.032, 0.651, 20.273], [9.674, 6.482, 12.064], [5.406, 10.382, 18.239], [0.026, 0.036, 22.306], [0.053, 5.414, 20.169], [5.962, 2.659, 18.29], [0.021, 3.851, 23.83], [5.272, 9.416, 22.017], [1.703, 1.501, 19.644], [3.615, 9.375, 18.261], [1.629, 6.989, 19.749], [7.024, 9.161, 17.517], [5.256, 1.36, 19.645], [6.993, 5.691, 20.249], [0.024, 6.662, 23.773], [3.524, 1.411, 23.779], [1.774, 4.165, 22.015], [5.375, 6.779, 19.565], [10.263, 4.048, 18.516], [8.775, 9.42, 22.013], [1.775, 1.438, 21.825], [8.776, 6.691, 21.818], [8.773, 2.699, 23.399], [0.024, 9.103, 23.83], [8.944, 1.212, 19.675], [7.02, 3.849, 23.826], [5.27, 1.437, 21.819], [7.024, 1.41, 23.77], [8.76, 6.841, 19.767], [3.215, 4.238, 18.555], [5.273, 6.688, 21.821], [7.764, 7.569, 16.269], [5.271, 2.7, 23.4], [8.772, 4.168, 22.011], [8.779, 1.44, 21.817], [0.022, 5.285, 22.304], [1.776, 6.687, 21.821], [7.023, 0.033, 22.304], [0.139, 0.19, 20.162], [3.523, 3.852, 23.832], [0.574, 9.418, 15.584], [7.022, 5.285, 22.304], [3.523, 0.034, 22.31], [3.536, 2.682, 19.709], [1.878, 8.059, 17.687], [9.612, 10.161, 13.43], [10.106, 4.271, 16.35], [3.503, 0.179, 20.046], [1.776, 9.414, 22.013], [8.774, 7.952, 23.401], [8.385, 10.481, 18.145], [3.523, 6.66, 23.776], [0.023, 1.41, 23.776], [5.271, 4.166, 22.01], [10.43, 7.941, 19.673], [7.024, 9.101, 23.83], [5.122, 7.914, 17.696], [0.212, 1.436, 16.15], [8.898, 5.657, 18.172], [7.189, 8.032, 19.228], [4.615, 7.423, 15.469], [1.656, 3.243, 15.674], [1.597, 3.075, 18.024], [1.297, 6.829, 16.654], [1.526, 5.625, 18.05], [8.179, 1.699, 16.454], [1.408, 0.28, 16.14], [3.536, 9.548, 16.149], [3.496, 7.975, 19.733], [8.776, 2.706, 18.332], [1.983, 0.291, 17.893], [2.461, 6.405, 15.582], [3.404, 5.509, 20.125], [5.398, 5.852, 13.92], [6.715, 5.316, 13.102], [10.236, 7.016, 15.84], [4.351, 0.137, 14.922], [5.161, 9.244, 14.245], [7.867, 10.041, 15.683], [6.515, 9.98, 12.62], [8.024, 5.386, 14.175], [2.567, 1.098, 15.065]]}, "structure_after_r2SCAN": {"cell_angstrom": [10.5, 10.5, 29.0], "elements": "O O O O O O O O O Si O O Si Si O Si Si Si O O O O O O O Si O O O O O Si O O O O O O O O O O Si Si Si O Si O O O Si O O O Si Si O O Si Si Si O Si O Si Si O O Si O Si Si O Hf O O Hf Hf Hf O O Hf Hf O O O O Hf O O O O Hf Hf Hf Hf Hf O O O O Hf Hf O O O Hf O Hf O O O Hf Hf O O Hf O O Hf O Hf O O O Hf Hf O O O O O O Hf O O O O O O O O O O Ca Ca O V O Ca V O O O O O O O V O V O O Ca O O", "tags": "0110111011010100010100100010011100100001110011011111110100010000010011112111221212211112112211111122211222221222112122222212122111112212221211111111111111111111111111", "positions_angstrom": [[2.528, 2.356, 7.706], [2.777, 7.963, 10.866], [9.495, 0.238, 10.597], [9.384, 2.866, 5.433], [2.766, 2.519, 12.139], [0.883, 4.238, 11.822], [7.898, 8.116, 12.98], [5.701, 1.542, 8.091], [4.784, 1.875, 10.493], [1.559, 7.477, 9.882], [9.777, 0.232, 5.703], [0.972, 6.089, 10.339], [1.121, 2.605, 8.48], [9.574, 0.711, 12.153], [4.651, 5.591, 5.163], [5.046, 5.304, 8.318], [5.757, 1.38, 6.478], [9.588, 9.362, 9.74], [10.267, 6.33, 7.519], [9.028, 3.905, 11.656], [6.161, 8.542, 7.821], [0.676, 4.146, 8.323], [4.028, 3.507, 16.255], [8.3, 8.687, 6.151], [2.06, 7.514, 8.304], [2.782, 2.344, 6.087], [3.138, 0.05, 11.242], [6.246, 7.569, 5.378], [6.214, 5.723, 7.286], [8.436, 8.35, 10.363], [0.508, 8.704, 10.028], [10.191, 5.199, 11.116], [2.756, 3.814, 5.4], [6.211, 10.37, 6.004], [7.31, 2.421, 10.056], [10.495, 1.789, 7.639], [9.468, 9.701, 8.157], [2.093, 6.323, 5.994], [4.251, 1.66, 5.865], [3.867, 9.251, 8.87], [1.225, 2.209, 10.024], [5.335, 8.861, 10.647], [6.706, 8.83, 6.324], [8.045, 3.649, 6.02], [3.676, 9.248, 10.503], [4.779, 1.02, 12.998], [3.29, 5.213, 5.982], [6.858, 4.028, 15.933], [0.31, 1.72, 12.423], [4.858, 6.674, 9.185], [3.888, 1.423, 11.742], [5.459, 4.035, 9.198], [8.133, 1.533, 12.375], [6.999, 6.324, 11.377], [1.117, 7.121, 7.033], [7.786, 2.938, 11.535], [1.428, 1.684, 5.439], [7.371, 4.934, 5.191], [9.78, 4.975, 8.285], [1.263, 2.711, 11.559], [6.162, 5.963, 5.68], [6.855, 2.518, 6.043], [9.676, 9.382, 6.587], [8.59, 4.231, 7.46], [10.389, 1.69, 6.007], [5.179, 8.258, 9.037], [3.717, 4.89, 7.512], [0.492, 8.458, 6.341], [5.566, 3.737, 16.84], [9.238, 5.256, 9.74], [5.815, 2.473, 9.415], [8.29, 7.306, 11.629], [3.423, 8.925, 23.35], [9.04, 8.633, 14.604], [5.088, 5.04, 17.766], [6.445, 3.594, 12.234], [1.674, 2.524, 22.92], [1.674, 7.773, 22.918], [8.464, 5.395, 15.763], [6.926, 6.484, 23.286], [5.397, 0.799, 15.496], [3.423, 5.109, 21.819], [5.174, 7.772, 22.918], [-0.008, 2.497, 19.536], [6.937, 0.474, 19.79], [9.622, 6.47, 12.007], [5.284, 10.195, 17.839], [-0.073, -0.141, 21.819], [-0.03, 5.229, 19.686], [5.872, 2.506, 17.854], [-0.078, 3.675, 23.343], [5.173, 9.239, 21.53], [1.6, 1.336, 19.181], [3.508, 9.194, 17.869], [1.537, 6.781, 19.267], [6.89, 8.992, 17.083], [5.155, 1.196, 19.187], [6.887, 5.501, 19.763], [-0.075, 6.485, 23.286], [3.425, 1.235, 23.292], [1.674, 3.988, 21.528], [5.279, 6.587, 19.086], [10.163, 3.843, 18.051], [8.676, 9.243, 21.526], [1.676, 1.262, 21.338], [8.677, 6.514, 21.332], [8.674, 2.522, 22.913], [-0.075, 8.926, 23.344], [8.84, 1.018, 19.189], [6.921, 3.673, 23.339], [5.171, 1.26, 21.332], [6.925, 1.233, 23.283], [8.656, 6.67, 19.29], [3.121, 4.032, 18.045], [5.174, 6.511, 21.334], [7.756, 7.426, 15.957], [5.172, 2.523, 22.913], [8.673, 3.992, 21.525], [8.68, 1.263, 21.33], [-0.077, 5.108, 21.818], [1.676, 6.51, 21.335], [6.924, -0.143, 21.817], [0.036, 0.012, 19.678], [3.424, 3.676, 23.346], [0.538, 9.183, 15.225], [6.923, 5.108, 21.818], [3.424, -0.142, 21.824], [3.43, 2.498, 19.218], [1.833, 7.849, 17.246], [9.566, 10.027, 13.186], [9.996, 4.086, 15.865], [3.392, 0.008, 19.599], [1.677, 9.237, 21.526], [8.675, 7.775, 22.914], [8.283, 10.292, 17.666], [3.424, 6.484, 23.29], [-0.076, 1.234, 23.29], [5.172, 3.99, 21.524], [10.339, 7.734, 19.129], [6.924, 8.924, 23.343], [5.01, 7.741, 17.24], [0.104, 1.221, 15.704], [8.769, 5.422, 17.743], [7.076, 7.857, 18.794], [4.39, 7.32, 15.013], [1.477, 3.06, 15.123], [1.491, 2.884, 17.536], [1.205, 6.654, 16.198], [1.425, 5.424, 17.541], [7.968, 1.544, 15.995], [1.323, 0.097, 15.738], [3.396, 9.403, 15.768], [3.402, 7.783, 19.311], [8.681, 2.508, 17.85], [1.868, 0.104, 17.476], [2.332, 6.222, 15.099], [3.302, 5.305, 19.616], [5.151, 5.804, 13.469], [6.522, 5.29, 12.742], [10.135, 6.808, 15.417], [4.266, 0.034, 14.639], [5.025, 9.154, 13.894], [7.679, 9.876, 15.217], [6.613, 10.001, 12.6], [7.797, 5.414, 13.82], [2.493, 0.945, 14.685]]}, "run_times": ["melt and quench of 2 cells with the learned potential PET-MAD, 64 runs (166 atoms): 2,355 to 5,177 s each on 4 vCPUs (AMD EPYC, Intel Xeon).", "r²SCAN relaxation, 128 runs (166 atoms): 123 to 894 s each on 16 vCPUs (AMD EPYC, Intel Xeon).", "HSE06 single point, 4 runs (166 atoms): 862 to 1,132 s each on 16 vCPUs (Intel Xeon)."]}